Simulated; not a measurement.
{"material": "amorphous SiO₂/largely crystalline HfO₂ with an oxide layer of 75% Ge and 25% In", "family": "dipole layers between amorphous silica and largely crystalline hafnia", "design": {"dopant": "In", "codopant": "Ge", "share": 75}, "added_cations_1e14_per_cm2": {"Ge": 5.44, "In": 1.81}, "method": "Learned potentials made this structure. NEP89 quenched the two films, and PET-MAD relaxed them, and then, with every mass set to 25 u, melted the middle of the stack at 5000 K, held it at 3200 K for 4.5 ps, cooled it to 1400 K in 9 ps and then to 100 K, and relaxed it. r²SCAN at 500 eV (PAW, Γ point, dipole correction) then relaxed it for up to 12 steps, towards 0.12 eV/Å. Atoms tagged 0 stayed where the potentials put them, and those tagged 2 moved as one body. The undoped stacks' and crystalline oxides' values were calculated beforehand in the DFT code, with the same PAW files. A threshold shift is the vacuum step of a blank, which is the same stack with a layer of HfO₂, less this stack's.", "check_against_measurements": "This method missed its check: for six elements, differences between mean shifts were 0.32 V off, where 0.25 was allowed and predicting no change gives 0.44. That supports a large change's direction, and not its size. The other quantities are unchecked. No measured shift was compared for Ge. No measured shift was compared for In.", "limits": "There is no silicon channel, gate metal or fixed charge, and the layer was put at the interface by hand. The potentials have no explicit long-range electrostatics. PET-MAD's energies favour large dipoles more than r²SCAN's do, so it probably exaggerates differences between layers. The slab's free faces can set its gap. The melt's height is fixed by an assumed volume for each oxide, which the added thickness mostly repeats.", "note": "This is one small glass. Its step scatters from glass to glass by 0.6 to 1.2 V, depending on the layer, so only the mean of many is a prediction. A state's shares are as the DFT code divides it among the atoms, and another division would give other shares.", "zero_of_the_shifts": "The blank only adds HfO₂ to HfO₂, which should shift nothing, yet its vacuum step lies 0.26 ± 0.05 V from that of the stack with no layer, for an unknown cause. So the zero of these shifts is unsure by about that much, and those from the blank were mostly more negative than the measured ones. This layer's mean shift is negative from the blank and positive from the stack with no layer, so the calculation doesn't show which way it moves a threshold.", "threshold_shift_of_all_cells_V": {"mean": -0.107, "standard_error": 0.071, "cells": 124, "mean_from_the_stack_with_no_layer": 0.168}, "r2SCAN": {"vacuum_step_hafnia_less_silica_eV": -1.831, "slab_gap_eV": 4.067, "highest_filled_state_shares": {"O": 0.94, "Si": 0.01, "Hf": 0.03, "Ge": 0.0, "In": 0.01}, "lowest_empty_state_shares": {"O": 0.59, "Si": 0.02, "Hf": 0.15, "Ge": 0.15, "In": 0.08}, "threshold_shift_V": 0.33, "largest_force_left_eV_per_angstrom": 0.11, "dopants": {"Ge": {"effective_coordination_number": 4.08, "oxygen_bond_angstrom": 1.77, "share_of_its_oxygens_on_Si": 0.14, "share_of_its_oxygens_on_Hf": 0.71}, "In": {"effective_coordination_number": 4.99, "oxygen_bond_angstrom": 2.162, "share_of_its_oxygens_on_Si": 0.4, "share_of_its_oxygens_on_Hf": 0.7}}, "Si_O_Si_bridges": 41, "oxygens_on_one_Si": 15, "O_O_bonds": 0}, "structure_from_the_learned_potentials": {"cell_angstrom": [10.5, 10.5, 29.0], "elements": "O Si O O O O Si O O O Si O O O Si O O Si O Si O Si O O O Si O Si Si O Si Si O O O O Si O O O O O Si O O O O O Si Si Si Si O O O O O O O O Si O O Si Si Si O O Si O Si O O Hf O Hf Hf Hf Hf O Hf O Hf Hf O O Hf O Hf O Hf O Hf O O Hf O O O Hf O Hf O O O O O O O O O O Hf O O O O O O O O O O O Hf Hf Hf O Hf O O Hf O O O O Hf O Hf O Hf O O O Ge O O O O In In O O Ge O Ge Ge O O Ge O O O O O Ge O", "tags": "01010000100110100100010101110100001000111101111011010101101111101001001111221122122112121211222211111221222112212122211112221221111212111222212111111111111111111111111", "positions_angstrom": [[2.121, 7.28, 5.196], [6.764, 9.007, 9.82], [10.264, 1.556, 7.931], [3.019, 4.797, 14.483], [2.691, 8.242, 7.685], [8.355, 8.876, 6.75], [4.831, 10.38, 6.079], [0.05, 10.174, 5.97], [5.016, 1.554, 11.311], [6.27, 8.581, 8.318], [0.687, 0.964, 6.707], [0.994, 5.807, 17.318], [1.492, 2.83, 9.857], [10.127, 7.461, 5.567], [0.418, 0.561, 18.72], [0.096, 8.623, 7.982], [5.405, 4.219, 6.345], [4.863, 5.452, 10.151], [1.073, 3.748, 7.535], [0.381, 2.865, 8.69], [3.674, 9.359, 5.501], [9.345, 4.256, 10.875], [3.021, 3.514, 5.672], [7.383, 7.583, 10.314], [0.8, 4.905, 5.212], [3.501, 6.276, 14.965], [7.021, 7.686, 15.738], [4.248, 2.913, 11.702], [0.868, 6.426, 5.779], [4.301, 3.953, 10.454], [1.425, 3.586, 5.96], [3.498, 0.993, 8.302], [4.831, 1.484, 5.605], [4.603, 10.494, 7.672], [5.431, 9.52, 10.528], [6.742, 6.724, 6.588], [9.913, 8.779, 6.52], [4.023, 2.496, 7.904], [3.302, 0.505, 9.821], [1.878, 5.225, 11.269], [6.842, 4.949, 14.028], [9.431, 5.899, 10.653], [6.857, 8.356, 6.832], [3.818, 6.653, 10.48], [2.046, 7.776, 12.338], [9.572, 3.59, 9.408], [5.982, 5.57, 11.327], [1.055, 6.288, 7.398], [2.292, 6.787, 11.073], [8.565, 7.107, 11.282], [1.317, 7.613, 8.288], [8.831, 10.113, 11.716], [0.813, 2.128, 5.557], [7.926, 10.098, 10.336], [2.126, 0.716, 7.449], [1.823, 9.889, 14.583], [2.658, 2.805, 12.094], [6.137, 9.443, 5.836], [7.951, 3.973, 11.665], [1.386, 7.376, 9.857], [4.345, 0.102, 11.026], [0.009, 3.653, 11.84], [6.081, 4.377, 18.304], [5.452, 5.758, 6.959], [7.009, 5.061, 12.451], [3.242, 7.932, 6.167], [4.287, 6.706, 6.352], [3.712, 10.001, 12.356], [4.372, 2.923, 6.361], [5.309, 5.519, 8.565], [1.538, 3.643, 11.283], [7.914, 0.114, 13.019], [10.057, 0.798, 14.827], [8.155, 6.331, 14.881], [2.57, 3.324, 21.783], [4.32, 4.739, 22.269], [4.388, 5.429, 18.208], [7.728, 5.772, 18.483], [4.32, 9.986, 22.283], [6.074, 5.851, 21.989], [6.143, 8.502, 19.669], [9.568, 3.321, 21.787], [0.82, 4.736, 22.269], [2.417, 8.547, 19.515], [6.928, 2.176, 17.539], [2.569, 0.599, 21.987], [9.505, 8.256, 19.549], [4.318, 8.612, 23.754], [9.546, 3.097, 19.677], [7.816, 3.363, 23.742], [1.36, 1.21, 15.622], [3.05, 6.582, 19.291], [9.57, 2.07, 23.371], [2.569, 8.572, 21.799], [4.316, 3.367, 23.74], [0.821, 9.984, 22.283], [7.808, 1.88, 19.907], [9.153, 7.151, 17.854], [0.916, 1.882, 19.768], [3.526, 8.884, 13.977], [4.952, 3.382, 13.084], [7.822, 4.736, 22.273], [0.819, 6.17, 23.8], [7.782, 9.772, 20.044], [4.32, 0.928, 23.799], [6.067, 3.326, 21.785], [6.067, 8.574, 21.799], [0.785, 4.484, 20.127], [7.917, 4.477, 20.115], [0.82, 0.926, 23.801], [0.822, 3.365, 23.74], [9.787, 7.967, 14.675], [2.57, 7.317, 23.378], [4.37, 4.341, 20.21], [7.825, 6.17, 23.803], [9.57, 0.593, 21.992], [6.072, 0.599, 21.989], [9.667, 1.653, 18.218], [10.319, 0.13, 11.947], [0.844, 9.892, 20.007], [3.032, 1.959, 14.869], [9.571, 5.849, 21.985], [9.568, 8.57, 21.798], [4.32, 6.172, 23.798], [6.062, 2.966, 19.69], [7.818, 9.984, 22.285], [6.07, 2.074, 23.37], [9.884, 5.406, 15.286], [2.777, 2.853, 19.776], [6.39, 9.56, 17.88], [4.425, 1.834, 19.501], [2.571, 2.075, 23.369], [4.287, 9.292, 20.008], [2.568, 5.851, 21.984], [9.415, 4.343, 18.067], [1.524, 0.654, 17.536], [7.922, 0.538, 18.29], [7.82, 0.925, 23.804], [9.571, 7.317, 23.378], [0.82, 8.612, 23.754], [6.072, 7.32, 23.38], [0.714, 7.163, 19.847], [7.815, 8.611, 23.756], [7.53, 4.982, 16.421], [10.472, 4.483, 16.612], [4.453, 7.088, 13.932], [9.688, 9.856, 18.247], [5.817, 6.868, 18.581], [7.834, 7.21, 20.006], [0.585, 7.693, 16.274], [0.461, 9.023, 13.221], [1.791, 8.514, 17.72], [7.714, 2.495, 14.848], [3.999, 3.35, 14.583], [9.271, 8.45, 11.822], [8.362, 0.883, 14.571], [6.358, 9.227, 16.104], [7.986, 6.46, 12.673], [4.146, 6.108, 16.431], [1.485, 5.705, 19.03], [5.108, 3.446, 15.935], [7.66, 10.468, 15.948], [2.287, 7.365, 15.044], [0.738, 3.046, 16.173], [2.634, 4.214, 18.342], [6.838, 3.333, 16.157], [4.896, 9.601, 15.282]]}, "structure_after_r2SCAN": {"cell_angstrom": [10.5, 10.5, 29.0], "elements": "O Si O O O O Si O O O Si O O O Si O O Si O Si O Si O O O Si O Si Si O Si Si O O O O Si O O O O O Si O O O O O Si Si Si Si O O O O O O O O Si O O Si Si Si O O Si O Si O O Hf O Hf Hf Hf Hf O Hf O Hf Hf O O Hf O Hf O Hf O Hf O O Hf O O O Hf O Hf O O O O O O O O O O Hf O O O O O O O O O O O Hf Hf Hf O Hf O O Hf O O O O Hf O Hf O Hf O O O Ge O O O O In In O O Ge O Ge Ge O O Ge O O O O O Ge O", "tags": "01010000100110100100010101110100001000111101111011010101101111101001001111221122122112121211222211111221222112212122211112221221111212111222212111111111111111111111111", "positions_angstrom": [[2.121, 7.28, 5.196], [6.795, 8.958, 9.796], [10.264, 1.556, 7.931], [3.103, 4.505, 14.494], [2.691, 8.242, 7.685], [8.355, 8.876, 6.75], [4.831, 10.38, 6.079], [0.05, 10.174, 5.97], [5.023, 1.484, 11.269], [6.27, 8.581, 8.318], [0.687, 0.964, 6.707], [1.294, 5.385, 17.026], [1.502, 2.802, 9.846], [10.127, 7.461, 5.567], [0.733, 0.088, 18.447], [0.096, 8.623, 7.982], [5.405, 4.219, 6.345], [4.864, 5.392, 10.127], [1.073, 3.748, 7.535], [0.381, 2.865, 8.69], [3.674, 9.359, 5.501], [9.352, 4.183, 10.845], [3.021, 3.514, 5.672], [7.375, 7.521, 10.297], [0.8, 4.905, 5.212], [3.661, 6.01, 14.788], [7.157, 7.393, 15.533], [4.263, 2.845, 11.649], [0.868, 6.426, 5.779], [4.299, 3.892, 10.414], [1.425, 3.586, 5.96], [3.498, 0.993, 8.302], [4.831, 1.484, 5.605], [4.603, 10.494, 7.672], [5.491, 9.487, 10.536], [6.742, 6.724, 6.588], [9.913, 8.779, 6.52], [4.023, 2.496, 7.904], [3.297, 0.458, 9.804], [1.879, 5.162, 11.275], [6.931, 4.774, 13.95], [9.45, 5.816, 10.592], [6.857, 8.356, 6.832], [3.816, 6.586, 10.44], [2.084, 7.698, 12.285], [9.562, 3.544, 9.38], [5.995, 5.494, 11.281], [1.055, 6.288, 7.398], [2.299, 6.708, 11.027], [8.583, 7.017, 11.216], [1.317, 7.613, 8.288], [8.94, 10.003, 11.534], [0.813, 2.128, 5.557], [8.009, 10.012, 10.187], [2.126, 0.716, 7.449], [1.959, 9.586, 14.482], [2.68, 2.746, 12.08], [6.137, 9.443, 5.836], [7.942, 3.872, 11.57], [1.375, 7.324, 9.846], [4.354, 0.034, 10.985], [0.009, 3.587, 11.827], [6.427, 3.907, 18.029], [5.452, 5.758, 6.959], [7.018, 4.949, 12.382], [3.242, 7.932, 6.167], [4.287, 6.706, 6.352], [3.713, 9.896, 12.285], [4.372, 2.923, 6.361], [5.309, 5.519, 8.565], [1.544, 3.582, 11.283], [8.025, -0.035, 12.844], [10.241, 0.424, 14.582], [8.359, 6.095, 14.73], [2.896, 2.773, 21.462], [4.646, 4.188, 21.948], [4.702, 4.918, 17.805], [8.035, 5.313, 18.265], [4.645, 9.435, 21.962], [6.4, 5.3, 21.668], [6.452, 8.011, 19.356], [9.894, 2.77, 21.466], [1.145, 4.185, 21.948], [2.747, 8.036, 19.215], [7.167, 1.736, 17.321], [2.895, 0.048, 21.666], [9.841, 7.792, 19.255], [4.644, 8.061, 23.433], [9.852, 2.607, 19.359], [8.142, 2.812, 23.421], [1.602, 0.89, 15.422], [3.379, 6.077, 18.938], [9.896, 1.519, 23.05], [2.895, 8.021, 21.478], [4.642, 2.816, 23.419], [1.147, 9.433, 21.962], [8.121, 1.369, 19.613], [9.435, 6.736, 17.543], [1.183, 1.378, 19.526], [3.606, 8.588, 13.767], [5.033, 3.295, 13.004], [8.148, 4.185, 21.951], [1.145, 5.619, 23.479], [8.123, 9.261, 19.718], [4.646, 0.376, 23.478], [6.393, 2.775, 21.464], [6.393, 8.023, 21.478], [1.143, 3.965, 19.797], [8.229, 3.96, 19.832], [1.146, 0.375, 23.48], [1.148, 2.814, 23.419], [9.902, 7.728, 14.511], [2.896, 6.766, 23.057], [4.667, 3.814, 19.868], [8.151, 5.619, 23.482], [9.895, 0.042, 21.67], [6.398, 0.048, 21.668], [9.976, 1.189, 17.895], [10.428, 0.019, 11.731], [1.152, 9.384, 19.718], [3.315, 1.629, 14.756], [9.897, 5.298, 21.664], [9.894, 8.019, 21.477], [4.646, 5.62, 23.477], [6.353, 2.438, 19.374], [8.144, 9.433, 21.964], [6.396, 1.523, 23.049], [10.13, 5.155, 15.03], [3.075, 2.359, 19.426], [6.611, 9.17, 17.633], [4.712, 1.322, 19.182], [2.896, 1.524, 23.047], [4.61, 8.79, 19.732], [2.894, 5.3, 21.663], [9.718, 3.916, 17.794], [1.872, 0.304, 17.304], [8.227, 0.065, 17.991], [8.146, 0.374, 23.483], [9.897, 6.766, 23.057], [1.146, 8.061, 23.433], [6.398, 6.768, 23.059], [1.029, 6.654, 19.547], [8.141, 8.06, 23.435], [7.826, 4.656, 16.222], [10.699, 4.156, 16.3], [4.51, 6.77, 13.635], [10.026, 9.398, 17.933], [6.119, 6.352, 18.351], [8.181, 6.732, 19.739], [0.736, 7.339, 16.069], [0.482, 8.966, 13.131], [2.041, 8.124, 17.468], [7.88, 2.244, 14.692], [4.151, 3.111, 14.523], [9.334, 8.347, 11.711], [8.539, 0.645, 14.395], [6.503, 8.936, 15.851], [8.023, 6.34, 12.597], [4.458, 5.923, 16.184], [1.81, 5.217, 18.711], [5.282, 3.262, 15.883], [7.856, 10.143, 15.722], [2.45, 7.078, 14.894], [0.88, 2.69, 15.824], [2.956, 3.709, 17.964], [7.046, 3.033, 16.058], [5.047, 9.299, 15.038]]}, "run_times": ["melt and quench of 2 cells with the learned potential PET-MAD, 64 runs (167 atoms): 2,345 to 8,513 s each on 4 vCPUs (AMD EPYC, Intel Xeon).", "r²SCAN relaxation, 126 runs (167 atoms): 116 to 744 s each on 16 vCPUs (AMD EPYC, Intel Xeon).", "HSE06 single point, 4 runs (167 atoms): 436 to 985 s each on 16 vCPUs (AMD EPYC, Intel Xeon).", "r²SCAN relaxation (167 atoms): 988 s on 16 vCPUs (Intel Xeon)."]}